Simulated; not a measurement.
{"formula": "La3OsO7", "space_group": "Cmcm", "property": "phonon spectrum", "method": {"name": "harmonic phonons by finite displacements in r²SCAN", "program": "The DFT code for the forces and phonopy 4.13 for the interpolation, with our own scripts for the force constants and sums", "known_error": "In our tests of r²SCAN on magnetic insulators, mostly with a U, the highest optical frequency at Γ, without any longitudinal shift, was typically 1% from the measured one and at worst 35% (17 crystals), and the entropy, which lacks the spins' part, up to 22% too low (4)."}, "notes": ["The force constants are from frozen waves at 8 distinct wavevectors, on a superlattice that is at least 13 Å across.", "Its magnetic state has less symmetry than its space group, as has any distortion that comes with it, which can split modes, and where it makes two kinds of one named point, the softer is listed.", "The LO–TO splitting is from Born charges and ε∞ found by perturbation theory with PBEsol+U, on the crystal as relaxed in PBEsol+U, with a U of 2.5 eV on Os, so the longitudinal modes and the highest frequency are less sure than the rest.", "The sums over the modes are given whether or not the crystal survives to each temperature, and leave out anharmonicity, thermal expansion and the spins' part.", "An instability between the calculated wavevectors could be missed, as could a weak one to a uniform strain.", "The Debye temperature is that of a Debye spectrum with the same mean frequency, and can lie far from the usual one, which rests on the sound waves.", "The dispersion's lines are in the reciprocal axes of the conventional cell, and run from Γ up to the wave that doubles the primitive cell. A point with * is interpolated, which is least sure for the lowest branches, and can make a real mode imaginary. At ζ = 0 the longitudinal modes have their shift for that direction. The moments make some equivalent directions unlike. Each line is only one of those, and its indices don't say which.", "Wavevectors q are in the reciprocal axes of the conventional cell.", "The values leave out spin–orbit coupling.", "The remaining notes are on the crystal's structure and ground state.", "With spin–orbit coupling a gap in r²SCAN is usually too narrow, so it needn't be nearer the real one than the gap without.", "The magnetic orders were compared without spin–orbit coupling, which is strong on Os, and can change which is lowest.", "r²SCAN can choose the wrong magnetic order, or give one to a crystal that really has none."], "caution": "The crystal's structure or ground state is in some doubt; see the notes after the results.", "values": {"has_imaginary_modes": false, "highest_frequency_cm-1": 755, "optical_frequencies_at_gamma_cm-1": [42, 42, 80, 84, 92, 103, 109, 111, 112, 117, 118, 126, 129, 134, 145, 151, 157, 164, 169, 191, 196, 210, 213, 225, 232, 251, 255, 280, 284, 291, 296, 296, 304, 317, 319, 325, 330, 332, 335, 339, 350, 350, 354, 381, 388, 391, 404, 418, 444, 448, 450, 455, 466, 474, 511, 528, 528, 554, 564, 607, 613, 675, 755], "frequencies_at_zone_boundary_cm-1": {"q = (1, 0, 0)": [35, 53, 74, 75, 76, 78, 80, 85, 92, 92, 105, 105, 107, 113, 135, 137, 144, 144, 145, 153, 164, 167, 178, 183, 210, 233, 234, 248, 261, 261, 270, 270, 276, 286, 289, 289, 321, 322, 332, 334, 342, 347, 353, 356, 356, 360, 372, 376, 386, 411, 414, 454, 460, 461, 506, 510, 520, 527, 527, 550, 567, 593, 614, 641, 681, 754], "q = (0, 0, 1/2)": [39, 39, 61, 61, 69, 69, 97, 97, 108, 108, 108, 108, 118, 118, 134, 134, 151, 151, 158, 158, 162, 162, 175, 175, 200, 200, 248, 248, 256, 256, 292, 292, 296, 296, 299, 299, 325, 325, 330, 330, 335, 335, 350, 350, 360, 360, 386, 386, 406, 406, 430, 430, 450, 450, 489, 489, 492, 492, 511, 511, 592, 592, 629, 629, 726, 726], "q = (1, 0, 1/2)": [46, 46, 72, 72, 86, 86, 91, 91, 100, 100, 103, 103, 121, 121, 132, 132, 137, 137, 157, 157, 168, 168, 172, 172, 209, 209, 239, 239, 256, 256, 279, 279, 290, 290, 301, 301, 317, 317, 328, 328, 348, 348, 352, 352, 357, 357, 381, 381, 400, 400, 425, 425, 454, 454, 498, 498, 532, 532, 579, 579, 593, 593, 594, 594, 725, 725], "q = (1/2, 1/2, 0)": [46, 50, 55, 63, 64, 69, 76, 97, 104, 106, 108, 109, 114, 120, 131, 133, 137, 138, 150, 159, 167, 167, 175, 209, 209, 214, 229, 247, 256, 268, 274, 279, 280, 298, 299, 306, 307, 317, 326, 341, 342, 351, 352, 357, 357, 360, 380, 381, 384, 411, 414, 419, 450, 462, 482, 496, 509, 532, 541, 543, 566, 597, 610, 643, 676, 755], "q = (1/2, 1/2, 1/2)": [51, 51, 63, 63, 88, 88, 92, 92, 100, 100, 101, 101, 126, 126, 137, 137, 146, 146, 158, 158, 166, 166, 185, 185, 195, 195, 248, 248, 265, 265, 278, 278, 289, 289, 292, 292, 310, 310, 341, 341, 349, 349, 352, 352, 364, 364, 374, 374, 395, 395, 428, 428, 445, 445, 489, 489, 513, 513, 563, 563, 598, 598, 611, 611, 724, 724]}, "dispersion_cm-1": {"(ζ, 0, 0)": {"ζ = 0": [0, 0, 0, 42, 42, 80, 84, 92, 103, 109, 111, 112, 117, 118, 126, 129, 133, 145, 151, 164, 169, 182, 191, 196, 211, 213, 225, 232, 251, 255, 280, 291, 296, 296, 300, 309, 317, 319, 325, 330, 335, 339, 350, 351, 354, 376, 388, 391, 404, 409, 418, 444, 448, 450, 466, 474, 495, 511, 528, 554, 564, 607, 613, 633, 675, 755], "ζ = 1/2*": [38, 40, 45, 46, 77, 85, 86, 92, 93, 107, 107, 109, 110, 113, 114, 130, 137, 142, 154, 157, 167, 173, 178, 204, 209, 223, 227, 242, 252, 261, 281, 284, 284, 291, 294, 298, 314, 320, 328, 335, 338, 346, 347, 349, 354, 372, 378, 385, 395, 409, 414, 447, 455, 459, 482, 496, 504, 519, 538, 544, 566, 601, 614, 637, 679, 755], "ζ = 1": [35, 53, 74, 75, 76, 78, 80, 85, 92, 92, 105, 105, 107, 113, 135, 137, 144, 144, 145, 153, 164, 167, 178, 183, 210, 233, 234, 248, 261, 261, 270, 270, 276, 286, 289, 289, 321, 322, 332, 334, 342, 347, 353, 356, 356, 360, 372, 376, 386, 411, 414, 454, 460, 461, 506, 510, 520, 527, 527, 550, 567, 593, 614, 641, 681, 754]}, "(0, ζ, 0)": {"ζ = 0": [0, 0, 0, 42, 61, 80, 84, 92, 103, 109, 112, 117, 118, 126, 128, 133, 145, 151, 157, 162, 164, 169, 191, 197, 210, 215, 225, 232, 251, 255, 284, 287, 291, 296, 296, 304, 317, 319, 325, 332, 335, 339, 350, 351, 354, 373, 381, 388, 399, 418, 430, 448, 450, 455, 466, 474, 479, 511, 528, 554, 564, 607, 613, 629, 675, 755], "ζ = 1/2*": [50, 53, 54, 57, 61, 68, 91, 92, 93, 100, 109, 110, 112, 121, 130, 136, 144, 149, 151, 160, 163, 168, 173, 207, 208, 216, 230, 244, 256, 259, 269, 277, 289, 297, 299, 309, 320, 321, 325, 335, 341, 347, 352, 354, 356, 370, 371, 380, 388, 415, 418, 420, 433, 464, 486, 500, 522, 523, 533, 548, 565, 597, 622, 627, 677, 754], "ζ = 1": [35, 53, 74, 75, 76, 78, 80, 85, 92, 92, 105, 105, 107, 113, 135, 137, 144, 144, 145, 153, 164, 167, 178, 183, 210, 233, 234, 248, 261, 261, 270, 270, 276, 286, 289, 289, 321, 322, 332, 334, 342, 347, 353, 356, 356, 360, 372, 376, 386, 411, 414, 454, 460, 461, 506, 510, 520, 527, 527, 550, 567, 593, 614, 641, 681, 754]}, "(0, 0, ζ)": {"ζ = 0": [0, 0, 0, 42, 42, 80, 84, 92, 103, 109, 111, 112, 118, 118, 129, 131, 133, 145, 151, 157, 164, 169, 191, 196, 210, 213, 225, 232, 255, 280, 284, 291, 296, 296, 304, 306, 317, 319, 325, 330, 332, 335, 339, 351, 354, 381, 388, 391, 404, 414, 418, 444, 448, 450, 455, 474, 493, 511, 528, 528, 554, 607, 613, 649, 675, 755], "ζ = 1/4*": [27, 35, 42, 45, 62, 80, 89, 93, 98, 109, 111, 111, 113, 127, 128, 132, 147, 148, 153, 155, 158, 163, 187, 193, 202, 207, 231, 237, 268, 269, 279, 287, 295, 300, 305, 309, 319, 323, 327, 330, 331, 338, 338, 351, 353, 382, 383, 388, 403, 410, 423, 435, 449, 454, 469, 479, 497, 506, 512, 523, 571, 607, 614, 644, 691, 749], "ζ = 1/2": [39, 39, 61, 61, 69, 69, 97, 97, 108, 108, 108, 108, 118, 118, 134, 134, 151, 151, 158, 158, 162, 162, 175, 175, 200, 200, 248, 248, 256, 256, 292, 292, 296, 296, 299, 299, 325, 325, 330, 330, 335, 335, 350, 350, 360, 360, 386, 386, 406, 406, 430, 430, 450, 450, 489, 489, 492, 492, 511, 511, 592, 592, 629, 629, 726, 726]}}, "density_of_states": {"bin_width_cm-1": 40, "percent_of_modes": [0, 8, 12, 10, 6, 4, 7, 9, 11, 6, 5, 3, 5, 3, 3, 4, 1, 1, 2]}, "mean_frequency_cm-1": 297, "mean_frequency_by_element_cm-1": {"La": 133, "Os": 187, "O": 383}, "debye_temperature_of_the_mean_frequency_K": 570, "widest_gap_cm-1": 26, "branch_groups": [{"branches": 64, "range_cm-1": [0, 649], "kinetic_energy_percent": {"O": 63, "La": 28}}, {"branches": 2, "range_cm-1": [675, 755], "kinetic_energy_percent": {"O": 99}}], "zero_point_energy_meV_per_atom": 55.2, "vibrational_free_energy_meV_per_atom": {"50 K": 55, "100 K": 52, "200 K": 40, "298 K": 20, "600 K": -82, "1000 K": -273}, "vibrational_entropy_J_per_K_mol_atoms": {"50 K": 2.3, "100 K": 7.0, "200 K": 16.3, "298 K": 23.9, "600 K": 39.5, "1000 K": 51.8}, "isochoric_heat_capacity_J_per_K_mol_atoms": {"50 K": 4.4, "100 K": 9.8, "200 K": 17.1, "298 K": 20.5, "600 K": 23.6, "1000 K": 24.4}, "isochoric_specific_heat_at_298_K_J_per_g_K": 0.313, "mean_on_site_force_constant_N_per_m": {"La": 188, "Os": 562, "O": 160}, "rms_displacement_along_one_axis_at_298_K_Å": {"La": 0.081, "Os": 0.056, "O": 0.096}, "rms_displacement_along_one_axis_at_0_K_Å": {"La": 0.035, "Os": 0.026, "O": 0.06}, "rms_displacement_by_axis_at_298_K_Å": {"La": {"a": 0.071, "b": 0.1, "c": 0.07}, "Os": {"a": 0.055, "b": 0.063, "c": 0.051}, "O": {"a": 0.096, "b": 0.109, "c": 0.081}}}, "structure": {"cell": {"a": 11.211, "b": 7.509, "c": 7.636}, "sites": [["La", "4a", 0, 0, 0], ["La", "8g", 0.2235, 0.3105, 0.25], ["Os", "4b", 0, 0.5, 0], ["O", "4c", 0, 0.4299, 0.25], ["O", "8g", 0.1303, 0.0306, 0.25], ["O", "16h", 0.1235, 0.3168, 0.538]], "relaxed_in": "r²SCAN", "starting_structure": "a calculated one from the Materials Project"}, "ground_state": {"method": "r²SCAN", "program": "dft", "energy_above_hull_meV_per_atom": 0, "magnetic_order": "antiferromagnetic"}, "notes_on_the_results": {"notes": ["The optical frequencies at Γ are without the shift of the longitudinal modes, which takes none above the highest.", "The zone's boundary is listed only where a wave doubles the cell. The softest mode there has 96% of its kinetic energy on La, and moves the atoms mostly along b. La moves furthest.", "The forces are those of its calculated antiferromagnetic order at 0 K.", "The remaining notes are on the crystal's structure and ground state.", "The ground state's band edges weren't searched for again with spin–orbit coupling, so its gap with that may be too wide.", "Without a U, the gap in r²SCAN of a compound with moments on an open d shell can be several times too narrow."]}, "run_times": {"this_property": ["r²SCAN single point, 176 runs (spin-polarised): from 26 s (44 atoms, 32 k-points) to 95 s (88 atoms, 16 k-points) on 16 vCPUs (AMD EPYC), summing to 2.8 h.", "PBEsol+U single point, 2 runs (44 atoms, spin-polarised): 14 s (18 k-points) and 32 s (75 k-points) on 16 vCPUs (AMD EPYC).", "PBEsol+U relaxation (44 atoms, 18 k-points, spin-polarised, 6 steps): 25 s on 16 vCPUs (AMD EPYC).", "PBEsol+U single point with band energies, 2 runs (44 atoms, 75 k-points, spin-polarised): 45 s (bands at 22 k-points) and 92 s (bands at 67 k-points) on 16 vCPUs (AMD EPYC).", "PBEsol+U DFPT permittivity and Born charges with their ground state (44 atoms, 40 k-points, further k-points of its own for the field's response, spin-polarised): 3.2 min on 16 vCPUs (AMD EPYC).", "phonopy, phonon spectrum and thermal properties from given force constants (22 atoms): 6 s on 4 vCPUs (AMD EPYC).", "phonopy, phonon density of states from given force constants (22 atoms): 3 s on 4 vCPUs (AMD EPYC).", "phonopy, phonon dispersion from given force constants (22 atoms): 2 s on 4 vCPUs (AMD EPYC).", "Together these used 47 vCPU-hours."]}}